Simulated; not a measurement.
{"formula": "PtAuBi6", "space_group": "R-3", "property": "relaxed structure and formation energy", "method": {"name": "r²SCAN+rVV10", "program": "dft"}, "notes": ["The values with spin–orbit coupling rest on a further run, with no atom moved. All the others leave it out. In our tests on four compounds of Pb, formation energies lay 0.12 eV per atom below measured enthalpies on average without the coupling, and 0.03 below with it.", "The hull is built from a list of measured and predicted phases of these elements, in the same method. Most of those were relaxed by a learned potential and then loosely by DFT, which in a few left the potential's cell as it was.", "In our tests the cohesive energies of 22 transition metals missed by 0.4 eV per atom on average, and a compound carries its elements' errors in proportion.", "Without spin–orbit coupling, which lowers free atoms of Tl, Pb, Bi and Po, the cohesive energy is too high.", "The states at the Fermi level are averaged over about 0.1 eV.", "The formation energy is relative to fcc Pt, fcc Au and rhombohedral Bi.", "Our list of phases has no other structure of this formula, so none was compared."], "caution": "Some of these results are doubtful; see the notes after them.", "structure": {"cell": {"a": 6.956, "c": 16.089}, "sites": [["Pt", "3a", 0, 0, 0], ["Au", "3b", 0, 0, 0.5], ["Bi", "18f", 0.0182, 0.2975, 0.752]], "relaxed_in": "r²SCAN+rVV10", "before_relaxation": {"source": "a calculated one from the Alexandria database", "space_group": "R-3", "cell": {"a": 7.105, "c": 15.946}, "sites": [["Pt", "3a", 0, 0, 0], ["Au", "3b", 0, 0, 0.5], ["Bi", "18f", 0.0127, 0.2942, 0.7496]]}}, "values": {"formation_energy_eV_per_atom": -0.044, "energy_above_hull_meV_per_atom": 60, "cohesive_energy_eV_per_atom": 3.2, "band_gap_eV": 0.0, "states_at_fermi_level_per_eV_per_atom": 0.44, "unenhanced_sommerfeld_coefficient_mJ_per_K2_per_mol_of_atoms": 1.05, "density_g_per_cm3": 12.16, "volume_Å3_per_atom": 28.09, "magnetic_order": "none", "formation_energy_with_spin_orbit_eV_per_atom": -0.006, "band_gap_with_spin_orbit_eV": 0.0, "states_at_fermi_level_with_spin_orbit_per_eV_per_atom": 0.63, "dimensions_of_bonding": 3, "is_polar": false, "nearest_neighbours_Å": {"Pt–Bi": 2.77, "Au–Bi": 2.89}, "neighbours": {"Pt": "6 Bi at 2.77 Å [octahedron, angles 82 to 98°]", "Au": "6 Bi at 2.89 Å [octahedron, angles 79 to 101°]", "Bi": "1 Pt at 2.77 Å, 1 Au at 2.89 Å and 1 Bi at 3.22 Å"}, "lowest_mixture_of_other_formulas": [{"formula": "AuBi2", "space_group": "Pa-3", "share_of_atoms": 0.375, "formation_energy_eV_per_atom": -0.003, "structure_is_by_analogy": true}, {"formula": "PtBi2", "space_group": "Pbca", "share_of_atoms": 0.375, "formation_energy_eV_per_atom": -0.274, "structure_is_from": "the Materials Project"}, {"formula": "Bi", "share_of_atoms": 0.25}], "energy_above_that_mixture_meV_per_atom": 60}, "notes_on_the_results": {"notes": ["DFT reaches this structure both by itself and after a learned potential has taken the relaxation's first steps. No distortion of lower symmetry was looked for, except any that an order of spins or orbitals brings, so the crystal may be unstable against one.", "No moments survive from a start with parallel spins.", "Spin–orbit coupling's change in the states at the Fermi level is so large that it may come from a sharp peak in the density of states, and is then unreliable."], "on_the_method": {"known_error": "On compounds with a large volume per atom in our tests, it missed measured formation enthalpies by 0.06 eV per atom and volumes by 1.7% on average. Its competing phases and elements may have used any of our builds. Put on one zero, their energies agreed within 0.13 meV per atom in nine of ten, but about one magnetic run in fifty ended in another state."}}, "run_times": {"relaxation_and_ground_state": ["The learned potential PET-MAD, first guess at the structure, which DFT may not use (8 atoms): 11 s on 4 vCPUs (Intel Xeon).", "r²SCAN+rVV10 single point, 3 runs (8 atoms): from 10 s to 13 s (both of those: 50 k-points, spin-polarised) on 4 vCPUs (Intel Xeon), summing to 35 s.", "r²SCAN+rVV10 single point, 2 runs (8 atoms): 6 s (162 k-points, spin-polarised, light settings) and 8 s (432 k-points) on 16 vCPUs.", "r²SCAN+rVV10 relaxation (8 atoms, 6×6×6 k-mesh, 10 steps): 19 s on 16 vCPUs (Intel Xeon).", "r²SCAN+rVV10 relaxation (8 atoms, 4×4×4 k-mesh, 5 steps): 19 s on 4 vCPUs (Intel Xeon).", "r²SCAN+rVV10 single point with band energies (8 atoms, 6×6×6 k-mesh, bands at 172 k-points): 15 s on 16 vCPUs (Intel Xeon).", "r²SCAN+rVV10 single point with density of states (8 atoms, 98 k-points, 784-point k-mesh for the density of states): 11 s on 16 vCPUs (Intel Xeon).", "r²SCAN+rVV10+SOC single point with density of states (8 atoms, 98 k-points, 784-point k-mesh for the density of states): 40 s on 16 vCPUs (Intel Xeon).", "Together these used 31 vCPU-minutes."]}}